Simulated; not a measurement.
{"material": "amorphous Sc₀.₇Y₀.₃O₁.₅ on 4H-SiC", "family": "amorphous insulators on GaN and silicon carbide", "design": {"channel": "4H-SiC", "host": "Sc", "guest": "Y", "share": 0.3, "nitrogen": 0}, "what": "one cell of amorphous Sc₀.₇Y₀.₃O₁.₅", "formula": "Sc28Y12O60", "method": "Quenched from the melt with the learned potential PET-MAD, which also gave the vibrations, and relaxed with its cell in r²SCAN (our DFT code). The gap with vibrations is from one snapshot, so its difference from the gap at rest is noisy. A gap is at Γ. It passes over one filled level for every 20 anions, and up to as many empty ones that are spread over fewer than ten atoms. Our DFT code is version 0.2.0, and VASP is version 6.6.1, in our patched build r10. PET-MAD gives forces in two ways, as the gradient of its energy and by a quicker direct prediction, which needn't agree with it. This cell was quenched with the gradient, and the glasses in the method's own check against measurements with the direct forces. The optical permittivity is from r²SCAN in VASP.", "check_against_measurements": {"summary": "Barriers for holes were compared with 18 photoemission values from three groups, mostly of simple oxides on GaN. A change of insulator within one group's values was 0.63 eV off, against 1.03 eV for predicting no change, but among the metal oxides alone it was hardly better than predicting no change. Barriers for electrons failed the same check (1.6 eV off, no better than no change), and oxynitrides, the interface's own dipole and the other properties are unchecked.", "properties": {"barrier for holes": {"bar": "missed, with an error in a change of 0.63 eV, where 0.5 was allowed and predicting no change gives 1.03", "least_change_taken_as_resolved": "0.65 eV"}}, "failed": {"barrier for electrons": "an error in a change of 1.63 eV, against a bar of 0.50 and 1.60 for predicting no change"}}, "known_limit": "Against 12 measured cases on GaN and SiC, ten of this method's conduction edges were within about 0.8 eV, as often high as low. MgO's was about 3 eV too low, and that of an oxide of Al and Ti 1.5 eV too high. So a change in the barrier for electrons between insulators was no better than predicting none.", "caveats": ["By our own rule, a cell is partly crystallised if its cations' strongest Bragg peak is over half a perfect crystal's. Glassy ones have 0.15 to 0.4 of it, and some lie between.", "The hybrid's gaps of these glasses can miss those of real films by about 2 eV either way. Silica's is 9.9 eV against a measured 8.9 (Afanas'ev and Stesmans, 2000), and MgO's barriers on GaN are 2.3 eV for holes and 0.1 for electrons, against a measured 1.2 and 2.8 (Supardan and colleagues, 2019)."], "quench_ps": 13.8, "partly_crystallised": false, "density_g_cm3": 4.066, "optical_permittivity_zz": 4.066, "gap_ev": {"r2scan": 4.38, "hse06": 5.469, "dielectric_dependent_pbe0": 6.176, "dielectric_dependent_pbe0_with_vibrations": 5.843}, "cations": {"Sc": {"anions_around": 5.75, "median_bond_angstrom": 2.112}, "Y": {"anions_around": 6.417, "median_bond_angstrom": 2.299}}, "largest_force_left_ev_angstrom": 0.049, "structure_from_learned_potential": {"lattice_angstrom": [[11.043, 0.0, 0.0], [0.0, 11.043, 0.0], [0.0, 0.0, 11.043]], "sites_fractional": [["O", 0.1909, 0.6968, 0.0824], ["Y", 0.5211, 0.6749, 0.8217], ["O", 0.2385, 0.4263, 0.0508], ["O", 0.3188, 0.1965, 0.1007], ["Sc", 0.761, 0.574, 0.4182], ["Y", 0.2913, 0.81, 0.4924], ["O", 0.4149, 0.152, 0.4329], ["Sc", 0.6589, 0.1962, 0.0766], ["O", 0.0346, 0.6051, 0.851], ["O", 0.8689, 0.9175, 0.3572], ["Sc", 0.2309, 0.0636, 0.0095], ["O", 0.677, 0.4181, 0.4294], ["Y", 0.0265, 0.9942, 0.7437], ["O", 0.7583, 0.6091, 0.2446], ["O", 0.6202, 0.8041, 0.2006], ["Sc", 0.4966, 0.7511, 0.3143], ["Sc", 0.0865, 0.1328, 0.5105], ["Sc", 0.323, 0.8079, 0.0038], ["O", 0.7534, 0.8704, 0.017], ["Sc", 0.6443, 0.3952, 0.856], ["O", 0.3214, 0.7331, 0.8401], ["O", 0.5212, 0.2835, 0.9397], ["Y", 0.0238, 0.7776, 0.9729], ["Sc", 0.9344, 0.2233, 0.0181], ["O", 0.9032, 0.6648, 0.07], ["O", 0.7921, 0.0603, 0.6968], ["O", 0.9784, 0.9695, 0.5571], ["O", 0.2662, 0.5901, 0.5414], ["O", 0.6317, 0.0525, 0.92], ["Y", 0.0823, 0.4952, 0.4706], ["Y", 0.8688, 0.664, 0.7284], ["O", 0.0197, 0.6366, 0.5982], ["Sc", 0.0905, 0.4503, 0.9339], ["O", 0.2883, 0.1774, 0.8579], ["O", 0.0066, 0.3807, 0.0906], ["O", 0.274, 0.9337, 0.1463], ["O", 0.2308, 0.4247, 0.809], ["O", 0.9221, 0.8325, 0.8059], ["O", 0.1592, 0.9274, 0.8986], ["Y", 0.9536, 0.5325, 0.2049], ["Sc", 0.4475, 0.561, 0.5642], ["Sc", 0.8548, 0.221, 0.7672], ["Sc", 0.2959, 0.9257, 0.7614], ["O", 0.4956, 0.7466, 0.0146], ["O", 0.3571, 0.366, 0.2723], ["O", 0.1382, 0.8994, 0.3923], ["Y", 0.3869, 0.062, 0.2604], ["O", 0.0112, 0.8881, 0.1446], ["Sc", 0.58, 0.9215, 0.0482], ["Sc", 0.1621, 0.2619, 0.7326], ["O", 0.1754, 0.1777, 0.3368], ["O", 0.9979, 0.1933, 0.6603], ["O", 0.9014, 0.446, 0.3842], ["O", 0.9252, 0.1655, 0.4108], ["O", 0.3093, 0.7141, 0.3106], ["O", 0.5359, 0.2056, 0.6803], ["O", 0.456, 0.7336, 0.6311], ["Sc", 0.5322, 0.4134, 0.308], ["Sc", 0.345, 0.319, 0.9521], ["O", 0.8016, 0.7099, 0.5391], ["O", 0.1951, 0.0771, 0.6586], ["O", 0.7692, 0.285, 0.9434], ["Sc", 0.6304, 0.6344, 0.1018], ["O", 0.4367, 0.9054, 0.394], ["O", 0.643, 0.5536, 0.9403], ["Y", 0.8271, 0.8068, 0.1965], ["O", 0.4486, 0.9862, 0.6893], ["Sc", 0.7736, 0.9513, 0.8512], ["Y", 0.2947, 0.5502, 0.1964], ["O", 0.6564, 0.9443, 0.5148], ["Y", 0.1897, 0.634, 0.7232], ["O", 0.9111, 0.0787, 0.8954], ["O", 0.4567, 0.3958, 0.4883], ["O", 0.5551, 0.0633, 0.1576], ["Sc", 0.7861, 0.2801, 0.3471], ["O", 0.1854, 0.8262, 0.6579], ["O", 0.0223, 0.3016, 0.8598], ["Sc", 0.6178, 0.3324, 0.5844], ["O", 0.0862, 0.1474, 0.0965], ["Sc", 0.3116, 0.2944, 0.4344], ["O", 0.6465, 0.3148, 0.2143], ["O", 0.7527, 0.3666, 0.7071], ["O", 0.3974, 0.9674, 0.9347], ["O", 0.4993, 0.5692, 0.21], ["O", 0.1684, 0.3226, 0.55], ["Sc", 0.1522, 0.807, 0.2362], ["Sc", 0.5281, 0.0695, 0.5462], ["Sc", 0.6308, 0.7858, 0.5792], ["Sc", 0.4857, 0.1101, 0.8275], ["O", 0.6877, 0.1876, 0.478], ["Sc", 0.8108, 0.0421, 0.5106], ["O", 0.8349, 0.1668, 0.1697], ["O", 0.6838, 0.7725, 0.7562], ["O", 0.5358, 0.4973, 0.7137], ["O", 0.1395, 0.4632, 0.2857], ["Y", 0.9914, 0.059, 0.253], ["Sc", 0.1767, 0.2944, 0.1829], ["O", 0.5754, 0.6495, 0.4462], ["Sc", 0.978, 0.8099, 0.4662], ["O", 0.0127, 0.6915, 0.3253]]}, "structure_after_r2scan": {"lattice_angstrom": [[11.02, 0.108, -0.211], [0.108, 10.88, 0.275], [-0.211, 0.275, 11.204]], "sites_fractional": [["O", 0.1958, 0.6975, 0.0817], ["Y", 0.5234, 0.6807, 0.8158], ["O", 0.2318, 0.4264, 0.052], ["O", 0.3165, 0.1937, 0.1004], ["Sc", 0.7616, 0.5839, 0.4141], ["Y", 0.2915, 0.8119, 0.4902], ["O", 0.4213, 0.1478, 0.4406], ["Sc", 0.6674, 0.1918, 0.0842], ["O", 0.0324, 0.6074, 0.8514], ["O", 0.8656, 0.9111, 0.3524], ["Sc", 0.2321, 0.0605, 0.0119], ["O", 0.6744, 0.4302, 0.4328], ["Y", 0.021, 0.992, 0.7386], ["O", 0.7605, 0.6061, 0.2384], ["O", 0.6177, 0.8017, 0.1976], ["Sc", 0.4894, 0.7464, 0.3041], ["Sc", 0.0815, 0.1479, 0.5112], ["Sc", 0.3219, 0.806, 0.9952], ["O", 0.7457, 0.8491, 0.0079], ["Sc", 0.6406, 0.3929, 0.8563], ["O", 0.3257, 0.7329, 0.8358], ["O", 0.5167, 0.2862, 0.9456], ["Y", 0.0229, 0.7765, 0.9736], ["Sc", 0.9346, 0.2077, 0.0137], ["O", 0.9168, 0.6579, 0.076], ["O", 0.794, 0.0569, 0.6925], ["O", 0.9802, 0.9704, 0.5521], ["O", 0.2621, 0.597, 0.5503], ["O", 0.6365, 0.0533, 0.9224], ["Y", 0.0878, 0.5104, 0.4687], ["Y", 0.867, 0.6626, 0.7236], ["O", 0.0197, 0.6426, 0.5987], ["Sc", 0.0813, 0.446, 0.9353], ["O", 0.2869, 0.1811, 0.8609], ["O", 0.0035, 0.3695, 0.0924], ["O", 0.2843, 0.9268, 0.1466], ["O", 0.222, 0.4271, 0.8123], ["O", 0.9195, 0.8306, 0.8038], ["O", 0.165, 0.9235, 0.8974], ["Y", 0.9533, 0.5189, 0.2088], ["Sc", 0.4434, 0.5672, 0.5587], ["Sc", 0.8525, 0.2235, 0.7638], ["Sc", 0.2948, 0.9386, 0.7557], ["O", 0.4966, 0.7452, 0.0086], ["O", 0.3619, 0.3506, 0.2688], ["O", 0.1319, 0.8966, 0.3809], ["Y", 0.3982, 0.0636, 0.2627], ["O", 0.0111, 0.8837, 0.1424], ["Sc", 0.5759, 0.9205, 0.0446], ["Sc", 0.1566, 0.2661, 0.7341], ["O", 0.1736, 0.1774, 0.3435], ["O", 0.9902, 0.2016, 0.6556], ["O", 0.9019, 0.4477, 0.3954], ["O", 0.9205, 0.165, 0.4045], ["O", 0.3049, 0.6974, 0.319], ["O", 0.5532, 0.224, 0.7003], ["O", 0.4547, 0.7413, 0.622], ["Sc", 0.533, 0.4047, 0.3091], ["Sc", 0.3401, 0.3211, 0.9562], ["O", 0.7996, 0.7155, 0.5338], ["O", 0.1907, 0.0839, 0.6649], ["O", 0.7684, 0.2799, 0.9407], ["Sc", 0.6259, 0.6324, 0.0985], ["O", 0.4317, 0.8952, 0.3806], ["O", 0.6344, 0.548, 0.9423], ["Y", 0.8286, 0.8033, 0.1899], ["O", 0.4529, 0.0019, 0.6993], ["Sc", 0.7701, 0.947, 0.8481], ["Y", 0.2922, 0.5428, 0.1961], ["O", 0.6495, 0.9577, 0.5113], ["Y", 0.1878, 0.6378, 0.7271], ["O", 0.9122, 0.0717, 0.8896], ["O", 0.4535, 0.4012, 0.4846], ["O", 0.5569, 0.0617, 0.1547], ["Sc", 0.7873, 0.2955, 0.3699], ["O", 0.1897, 0.8353, 0.6524], ["O", 0.018, 0.2977, 0.8588], ["Sc", 0.6214, 0.3541, 0.5939], ["O", 0.0899, 0.1362, 0.1019], ["Sc", 0.3107, 0.2916, 0.4332], ["O", 0.6599, 0.3085, 0.2275], ["O", 0.76, 0.3881, 0.7118], ["O", 0.401, 0.9701, 0.9378], ["O", 0.4969, 0.5639, 0.2083], ["O", 0.1703, 0.3235, 0.5491], ["Sc", 0.1583, 0.8033, 0.2324], ["Sc", 0.5426, 0.0916, 0.5682], ["Sc", 0.6269, 0.7906, 0.5676], ["Sc", 0.485, 0.12, 0.8382], ["O", 0.6939, 0.203, 0.4995], ["Sc", 0.81, 0.0416, 0.509], ["O", 0.8362, 0.1349, 0.1486], ["O", 0.6842, 0.7717, 0.7448], ["O", 0.5353, 0.5019, 0.708], ["O", 0.1429, 0.4527, 0.2898], ["Y", 0.9941, 0.0484, 0.2593], ["Sc", 0.1735, 0.2868, 0.1822], ["O", 0.5748, 0.655, 0.4438], ["Sc", 0.9795, 0.8074, 0.4644], ["O", 0.0146, 0.6796, 0.3333]]}, "run_times": ["r²SCAN and HSE06 on the channel's crystal in our DFT code (8 atoms): 8 s on 16 vCPUs (Intel Xeon).", "melt and quench of the insulator on the channel with PET-MAD, 10 runs (280 atoms): 1,097 to 1,661 s each on 16 vCPUs (AMD EPYC).", "r²SCAN relaxation of the stack in our DFT code, 10 runs (376 atoms): 222 to 621 s each on 16 vCPUs (AMD EPYC, Intel Xeon).", "melt, quench and vibrations of the glass with PET-MAD, on its energy's gradient, 6 runs (100 atoms): 3,804 to 4,006 s each on 4 vCPUs (AMD EPYC).", "r²SCAN relaxation of the glass in our DFT code, 6 runs (100 atoms): 79 to 200 s each on 16 vCPUs (AMD EPYC, Intel Xeon).", "levels of the glass in our DFT code, once with HSE06 and twice with dielectric-dependent PBE0, 6 runs (100 atoms): 194 to 535 s each on 16 vCPUs (AMD EPYC, Intel Xeon)."]}